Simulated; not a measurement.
{"material": "amorphous Si₈₀Al₂₀ oxynitride with 71% N", "family": "silicate glasses and oxynitrides", "design": {"base": "Si", "second": "Al", "second_percent": 20, "third": null, "third_percent": 0, "fourth": null, "fourth_percent": 0, "nitrogen": 71}, "nominal_atomic_percent": {"Al": 8.33, "N": 41.44, "O": 16.93, "Si": 33.3}, "method": "One cell of this glass, which learned potentials quenched from the melt and DFT then relaxed. One cell's values scatter about the glass's. Springs kept the hot anions from pairing. So fast a quench leaves more disorder than a real glass has, and the composition may really crystallise or unmix. VASP then calculated the cells in r²SCAN+rVV10 at one k-point, without spin. A cell counts as relaxed if no force is over 0.15 eV/Å. A learned potential proposes how the ions follow a strain or a field, and directions in which it slides are pinned. That can leave one cell's modulus a fifth too high. The moduli are Voigt's averages, an upper bound. Neighbours are counted within 1.32 times the cation's usual distance to its three nearest anions, and their means are over the cations. The mean bond length averages each kind of bond's median. The formation energy is from the elements' crystals and molecules, whose runs had their own cutoff and k-meshes, with no correction. The electrons' responses are plain r²SCAN's. The spectrum is of independent electrons on a finer mesh, with the empty bands raised by HSE06's shift. Tauc's line is fitted where α is 30,000 to 200,000 per cm, and no gap is given where it ends well below the cells' lowest transitions. The index is at 633 nm, from ε∞ in a finite field, with that spectrum's dispersion.", "check_against_measurements": {"summary": "Against measurements on dense films and bulk glasses of oxides and oxynitrides, this method's mean error, and its root-mean-square error in a change, were: density 1% low and 5% (45 cases); Young's modulus 18% low and 21% (29 cases); index 1% high and 3% (34 cases); dielectric constant κ 3% low and 37% (76 cases); Tauc gap 13% low and 23% (31 cases, and 1 with no value). Over amorphous materials of all sorts, they were 1% high and 2% for 50 bond lengths, and 1% high and 13% for 53 coordination numbers. No formation energy or thermal conductivity was compared.", "properties": {"density": {"bar": "met", "least_change_taken_as_resolved": "12%"}, "Young's modulus": {"bar": "missed, with an error in a change of 21% (23% among films), against a bar of 11% and 64% for predicting no change", "least_change_taken_as_resolved": "26%"}, "refractive index": {"bar": "missed, with an error in a change of 4.1% among films, against a bar of 3.5% and 19% for predicting no change", "least_change_taken_as_resolved": "7%"}, "dielectric constant κ": {"bar": "missed, with an error in a change of 37% (45% among films), against a bar of 15% and 90% for predicting no change", "least_change_taken_as_resolved": "45%"}, "Tauc gap": {"bar": "missed, with an error in a change of 23%, against a bar of 9% and 39% for predicting no change", "least_change_taken_as_resolved": "26%"}, "mean bond length": {"bar": "missed, with an error in a change of 2.7% among films, against a bar of 2% and 22% for predicting no change", "least_change_taken_as_resolved": "4%"}, "mean coordination number": {"bar": "missed, with an error in a change of 13% (15% among films), against a bar of 10% and 69% for predicting no change", "least_change_taken_as_resolved": "17%"}}}, "atoms_in_the_cell": {"Al": 9, "N": 43, "O": 17, "Si": 34}, "density_g_per_cm3": 2.991, "youngs_modulus_gpa": 219.581, "mean_coordination": 4.116, "mean_bond_length_angstrom": 1.76, "formation_energy_ev_per_atom": -1.591, "static_dielectric_constant": 7.9, "refractive_index": 1.919, "tauc_gap_ev": 4.895, "bulk_modulus_gpa": 139.02, "shear_modulus_gpa": 88.773, "electronic_dielectric_constant": 3.592, "hse06_gap_between_levels_at_gamma_ev": 4.117, "failures": [], "structure_from_the_learned_potential": {"cubic_cell_side_angstrom": 10.495, "positions_angstrom": {"Al": [[6.879, 4.325, 7.02], [5.423, 0.101, 10.459], [6.094, 4.606, 3.603], [2.17, 5.974, 9.454], [8.56, 7.169, 8.184], [7.265, 8.07, 4.452], [8.126, 2.602, 2.614], [10.319, 8.646, 2.682], [4.698, 8.225, 5.21]], "N": [[8.614, 0.894, 2.336], [9.075, 2.464, 4.281], [5.128, 1.89, 0.052], [2.557, 10.478, 1.648], [9.566, 7.584, 9.587], [3.128, 2.313, 6.829], [8.336, 1.26, 7.389], [0.981, 2.022, 2.988], [0.759, 5.806, 0.203], [6.286, 2.845, 8.048], [9.152, 7.747, 4.186], [9.707, 5.287, 4.528], [9.05, 6.754, 1.75], [2.568, 7.283, 8.107], [6.226, 6.677, 0.626], [1.492, 7.74, 2.271], [1.475, 0.027, 6.248], [5.824, 9.253, 4.275], [9.714, 9.405, 1.094], [1.838, 4.762, 2.557], [0.088, 10.095, 3.9], [5.259, 7.972, 8.367], [4.139, 3.959, 4.581], [7.068, 6.321, 3.329], [3.876, 9.792, 9.641], [0.923, 7.868, 5.645], [3.55, 6.804, 5.29], [4.39, 8.243, 2.037], [6.376, 7.758, 6.174], [6.362, 3.106, 2.542], [7.077, 6.038, 8.282], [1.867, 1.211, 9.175], [9.547, 3.605, 1.691], [5.116, 5.186, 6.838], [0.642, 2.506, 7.139], [3.647, 2.609, 2.285], [9.96, 2.903, 9.354], [8.742, 3.89, 6.871], [3.39, 1.1, 4.411], [8.474, 5.148, 10.217], [3.225, 6.271, 0.462], [7.213, 8.856, 2.136], [3.567, 9.101, 6.519]], "O": [[5.736, 4.433, 10.042], [2.277, 4.896, 6.314], [9.422, 9.585, 6.316], [7.829, 8.934, 8.039], [1.405, 9.151, 10.061], [1.489, 2.996, 0.62], [4.587, 5.359, 2.524], [7.615, 2.668, 10.475], [5.957, 0.036, 7.441], [5.332, 0.337, 1.932], [1.979, 4.111, 8.767], [7.145, 4.314, 5.086], [9.916, 10.181, 8.914], [9.34, 6.677, 6.794], [2.928, 9.166, 4.052], [5.715, 1.886, 5.714], [7.17, 10.307, 0.013]], "Si": [[5.637, 9.355, 2.642], [4.61, 6.66, 1.299], [6.296, 8.963, 7.441], [2.77, 8.864, 2.408], [4.15, 2.311, 5.39], [2.414, 10.414, 10.318], [8.963, 3.554, 0.085], [5.217, 2.126, 1.758], [8.845, 6.202, 3.372], [5.754, 6.62, 7.392], [7.346, 7.203, 1.791], [6.85, 5.585, 9.936], [3.415, 4.18, 2.931], [10.272, 9.05, 10.065], [6.6, 1.526, 7.089], [1.794, 6.21, 1.499], [2.901, 10.227, 5.312], [10.038, 6.829, 5.4], [0.3, 9.527, 5.472], [6.162, 2.89, 9.712], [8.191, 10.121, 1.307], [9.662, 6.3, 0.186], [2.566, 1.355, 2.801], [1.989, 3.577, 7.16], [3.693, 8.611, 8.396], [1.796, 1.227, 7.395], [9.468, 2.645, 7.699], [1.145, 2.746, 9.593], [8.894, 10.202, 7.701], [2.447, 7.586, 6.384], [0.73, 3.434, 2.017], [9.965, 1.172, 3.454], [8.828, 3.866, 5.174], [3.83, 5.229, 5.754]]}}, "structure_relaxed_by_dft": {"cubic_cell_side_angstrom": 10.478, "positions_angstrom": {"Al": [[6.859, 4.308, 7.009], [5.415, 0.106, 10.433], [6.083, 4.606, 3.596], [2.163, 5.966, 9.432], [8.554, 7.145, 8.168], [7.255, 8.059, 4.438], [8.107, 2.599, 2.627], [10.297, 8.628, 2.689], [4.688, 8.212, 5.178]], "N": [[8.592, 0.893, 2.343], [9.057, 2.452, 4.291], [5.1, 1.892, 0.049], [2.552, 10.464, 1.644], [9.538, 7.579, 9.582], [3.119, 2.321, 6.802], [8.315, 1.256, 7.381], [0.975, 2.019, 2.996], [0.759, 5.794, 0.198], [6.247, 2.829, 8.022], [9.139, 7.739, 4.188], [9.688, 5.28, 4.526], [9.043, 6.743, 1.752], [2.567, 7.268, 8.091], [6.218, 6.669, 0.614], [1.484, 7.727, 2.277], [1.491, 0.02, 6.251], [5.825, 9.249, 4.269], [9.709, 9.401, 1.101], [1.829, 4.761, 2.562], [0.1, 10.081, 3.898], [5.257, 7.944, 8.359], [4.134, 3.951, 4.569], [7.058, 6.313, 3.319], [3.88, 9.777, 9.626], [0.933, 7.858, 5.622], [3.546, 6.788, 5.255], [4.383, 8.237, 2.031], [6.366, 7.73, 6.15], [6.351, 3.106, 2.544], [7.074, 6.007, 8.249], [1.875, 1.214, 9.167], [9.518, 3.596, 1.701], [5.088, 5.168, 6.838], [0.635, 2.503, 7.126], [3.638, 2.615, 2.28], [9.945, 2.889, 9.353], [8.719, 3.88, 6.873], [3.388, 1.098, 4.397], [8.462, 5.14, 10.197], [3.217, 6.263, 0.459], [7.207, 8.84, 2.128], [3.576, 9.074, 6.507]], "O": [[5.709, 4.436, 10.008], [2.251, 4.893, 6.286], [9.421, 9.57, 6.312], [7.821, 8.906, 8.013], [1.41, 9.13, 10.038], [1.481, 2.998, 0.636], [4.58, 5.367, 2.525], [7.587, 2.67, 10.441], [5.944, 0.023, 7.411], [5.336, 0.351, 1.935], [1.973, 4.11, 8.755], [7.127, 4.317, 5.078], [9.897, 10.173, 8.905], [9.393, 6.642, 6.815], [2.94, 9.145, 4.048], [5.709, 1.879, 5.688], [7.159, 10.285, 0.001]], "Si": [[5.632, 9.349, 2.636], [4.602, 6.657, 1.293], [6.283, 8.933, 7.418], [2.763, 8.851, 2.404], [4.144, 2.308, 5.372], [2.416, 10.4, 10.299], [8.941, 3.544, 0.094], [5.206, 2.13, 1.754], [8.831, 6.196, 3.373], [5.741, 6.6, 7.377], [7.338, 7.192, 1.776], [6.839, 5.574, 9.907], [3.405, 4.181, 2.928], [10.257, 9.042, 10.054], [6.586, 1.516, 7.067], [1.789, 6.2, 1.498], [2.908, 10.208, 5.305], [10.035, 6.819, 5.394], [0.314, 9.517, 5.468], [6.127, 2.889, 9.685], [8.182, 10.11, 1.304], [9.647, 6.289, 0.187], [2.559, 1.356, 2.793], [1.981, 3.576, 7.145], [3.695, 8.592, 8.386], [1.8, 1.229, 7.389], [9.448, 2.638, 7.7], [1.149, 2.744, 9.592], [8.877, 10.185, 7.691], [2.45, 7.563, 6.367], [0.719, 3.432, 2.032], [9.947, 1.165, 3.458], [8.813, 3.857, 5.179], [3.815, 5.219, 5.74]]}}, "run_times": ["melt and quench on the learned potential PET-MAD-S 1.6 (with VASP's single points, to correct its pressure), 5 runs (101 to 103 atoms): 7,047 to 7,834 s each on 4 vCPUs (AMD EPYC).", "r²SCAN+rVV10 relaxation in VASP, 6 runs (101 to 103 atoms): 173 to 440 s each on 16 vCPUs (AMD EPYC, Intel Xeon).", "r²SCAN response to a field in VASP, 4 runs (101 to 103 atoms): 384 to 820 s each on 16 vCPUs (AMD EPYC, Intel Xeon).", "r²SCAN+rVV10 force constants in VASP, 4 runs (101 to 103 atoms): 318 to 781 s each on 16 vCPUs (AMD EPYC, Intel Xeon).", "r²SCAN+rVV10 elastic constants in VASP, 6 runs (101 to 103 atoms): 555 to 889 s each on 16 vCPUs (AMD EPYC, Intel Xeon).", "HSE06 levels in VASP, 4 runs (101 to 103 atoms): 107 to 156 s each on 16 vCPUs (AMD EPYC).", "r²SCAN optical spectrum in VASP, 4 runs (101 to 103 atoms): 425 to 546 s each on 16 vCPUs (AMD EPYC).", "melt and quench on the learned potential PET-MAD-S 1.6 (101 atoms): 3,283 s on 4 vCPUs (Intel Xeon)."]}